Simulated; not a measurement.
{"formula": "Ca2Co2O5", "space_group": "P2/c", "property": "magnetic ground state among collinear orders", "method": {"name": "r²SCAN+U (U = 2.3 eV on Co)", "program": "dft", "known_error": "On oxides and halides with a U in our tests, it told rightly whether a magnet has a net moment or is an antiferromagnet in 158 of 184, missed measured ordered moments by 0.3 μB on average, and gave an order to 10 of 11 that really have none. Its competing phases and elements may have used any of our builds. Put on one zero, their energies agreed within 0.13 meV per atom in nine of ten, but about one magnetic run in fifty ended in another state."}, "notes": ["The moments are spins alone, and a site's is that within a sphere whose radius is about 0.4 of its atom's shortest bond.", "A label such as Co2 counts that element's sites, in the structure's order.", "In our tests on oxides, the gap in r²SCAN with a U missed measured ones by 0.5 eV on average, and was about as often too wide as too narrow."], "caution": "Some of these results are doubtful; see the notes after them.", "values": {"magnetic_order": "ferrimagnetic", "kind_of_order_is_decided_in_this_method": false, "net_moment_μB_per_formula_unit": 0.0, "site_moments_μB": {"Co2": 2.86, "Co1": 2.85, "Co4": -2.88, "Co3": -2.86, "Co5": 2.74, "Co6": -2.74, "O10": 0.05, "O9": -0.04, "O7": 0.16, "O8": -0.17, "O3": 0.17, "O4": -0.18, "O2": -0.07, "O1": 0.07}, "list_of_orders": [{"order": "spins opposed in none of the Co5–Co6 pairs at 3.38 Å, all of the Co2–Co6 pairs at 3.72 Å, all of the Co4–Co5 pairs at 3.72 Å, all of the Co1–Co6 pairs at 3.72 Å and all of the Co3–Co5 pairs at 3.73 Å", "energy_meV_per_magnetic_atom": -59}, {"order": "spins opposed in all of the Co5–Co6 pairs at 3.38 Å, none of the Co2–Co6 pairs at 3.72 Å, all of the Co4–Co5 pairs at 3.72 Å, none of the Co1–Co6 pairs at 3.72 Å and all of the Co3–Co5 pairs at 3.73 Å", "energy_meV_per_magnetic_atom": -42}, {"order": "spins opposed in all of the Co5–Co6 pairs at 3.38 Å, none of the Co2–Co6 pairs at 3.72 Å, all of the Co4–Co5 pairs at 3.72 Å, all of the Co1–Co6 pairs at 3.72 Å and none of the Co3–Co5 pairs at 3.73 Å", "energy_meV_per_magnetic_atom": -40}, {"order": "the ground state's order (spins opposed in all of the Co5–Co6 pairs at 3.38 Å, all of the Co2–Co6 pairs at 3.72 Å, all of the Co4–Co5 pairs at 3.72 Å, all of the Co1–Co6 pairs at 3.72 Å and all of the Co3–Co5 pairs at 3.73 Å)", "energy_meV_per_magnetic_atom": -2.1}, {"order": "parallel spins", "energy_meV_per_magnetic_atom": 0}]}, "structure": {"cell": {"a": 14.811, "b": 5.333, "c": 11.049, "beta": 90.05}, "sites": [["Ca", "4g", 0.1086, 0.0202, 0.2403], ["Ca", "4g", 0.1092, 0.486, 0.0096], ["Ca", "4g", 0.3911, 0.0212, 0.2402], ["Ca", "4g", 0.3916, 0.4874, 0.0098], ["Co", "2a", 0, 0, 0], ["Co", "2d", 0.5, 0, 0], ["Co", "2e", 0, 0.5066, 0.25], ["Co", "2f", 0.5, 0.5104, 0.25], ["Co", "4g", 0.2501, 0.4466, 0.7793], ["Co", "4g", 0.2501, 0.0454, 0.4719], ["O", "4g", 0.0113, 0.2308, 0.8737], ["O", "4g", 0.0159, 0.2701, 0.3774], ["O", "4g", 0.1395, 0.4958, 0.2177], ["O", "4g", 0.1405, 0.0247, 0.0328], ["O", "4g", 0.2497, 0.0881, 0.8093], ["O", "4g", 0.2504, 0.4046, 0.4391], ["O", "4g", 0.3606, 0.4965, 0.2177], ["O", "4g", 0.3599, 0.025, 0.0321], ["O", "4g", 0.4844, 0.2639, 0.3754], ["O", "4g", 0.4888, 0.2317, 0.8726]], "relaxed_in": "r²SCAN+U (U = 2.3 eV on Co)", "starting_structure": "a calculated one from the Materials Project"}, "measured": ["The measured magnetic order is antiferromagnetic, with a weak ferromagnetic component below 140 K, down to 1.8 K, by magnetic susceptibility, on a single crystal (Zhang et al., arXiv:1411.5615, 2014).", "A real order can be non-collinear, or repeat over a longer distance than any of the few arrangements that are calculated."], "ground_state": {"method": "r²SCAN+U", "program": "dft", "energy_above_hull_meV_per_atom": 61}, "notes_on_the_results": {"notes": ["By their coarse meshes of k-points, the list's energies can be several meV off.", "The crystal's structure is within 0.1 Å of space group Pbcm.", "The magnetic order is undecided, since the runs disagree on how the lowest states rank. One of them has a net moment of 2.5 μB per formula unit, and the values are for another. Its opposed Co moments are equal, as in an antiferromagnet, and it counts as ferrimagnetic only because no symmetry relates their sites. Spins are opposed in all of the Co5–Co6 pairs at 3.38 Å and in all at 3.45 Å. The pairs that O bridges at over 140° are Co–O–Co at 3.72 to 3.88 Å (144 to 169°), all opposed.", "This is the lowest state found from 100 collinear starts. The list's distances and energies, per Co, are from rougher runs with fewer k-points, on one structure close to the final one. With the two compared states relaxed and with the full k-points, this state lies 90 meV per Co below parallel spins. The order that is lowest in the list ends 31 meV per Co above this one. The list leaves out further states, from −39 up.", "By our own fit to the orders' energies, the couplings compete. So a non-collinear order, which this search leaves out, may be lower.", "The electrons with a U may settle in several states, and this is the lowest that a search found in this cell. A run that starts from free atoms' orbitals, with high parallel spins, ends instead in a metal. Before DFT's relaxation, which may have begun from a structure that a learned potential had relaxed, that lies 8 meV per atom above the lowest state that a search of the orbitals finds."]}}